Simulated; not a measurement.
{"film": "amorphous In–Si–Zn oxide (In:Si:Zn = 3:1:2)", "defect": "one added H", "series": "Added H atoms in amorphous In–Si–Zn oxide (In:Si:Zn = 3:1:2), from site to site", "method": "Plane-wave PAW DFT in our DFT code, at the one k-point (¼, ¼, ¼) and at the film's own fixed lattice. r²SCAN found the structures, with the middle of a smooth cutoff at 330 eV in the searches and then at 540 eV. HSE06, DD-PBE0 and HISS are single points at those structures, at 510 eV. DD-PBE0 has 1/ε∞ = 0.282 of exact exchange, by the film's calculated ε∞, and HISS is a double range-separated hybrid. An even number of electrons was relaxed without spin, and then tested for a lower magnetic state in r²SCAN, but in the hybrids only at saddles with a narrow gap. \"HSE06, relaxed\" is no single point, but has each structure converged again in HSE06. At each charge DFT relaxed starting structures about the site, and for a full shell that stayed there a learned potential proposed more. The lowest form at the site was taken, which needn't be the lowest in the cell. Where hops were searched, it then settled, step by step, into any lower minimum that it reaches with its electrons kept, either over less than 0.2 eV or, if that minimum is no hop away, by a way no higher than its lowest hop. Values are for the settled form unless they say otherwise. H was searched throughout one sphere, of radius 3.5 Å about an O, so its forms lie at different places. At +1 it's a hydroxyl. At −1 it was searched as H⁻ on metal, and separately as a hydroxyl beside two electrons that metals trap within 4.2 Å of the H, and a level takes the lower of those in each method unless it says otherwise. That second search mostly began by drawing two metals together as the O between them made way, or by making room for a lone pair on any Sn, Sb or Ge. It had no learned potential, hops or settling, so how fast its form arises is unknown, and charge 0 wasn't started from it. A formation energy has the Fermi level at the conduction edge, counts O from ½O₂ and H from ½H₂ at rest, and has Kumagai and Oba's correction for a charge's images. A level (q/q′) is the Fermi level at which those charges tie. Levels are counted from the same method's conduction edge in the perfect cell, with its atoms at rest, so a negative one is in the gap and a positive one in the band. That edge is at Γ, from a 2×2×2 mesh. Electrons that spread over more than a quarter of the atoms are the band's, and give no value. Atoms' shares and charges, lengths and harmonic wavenumbers are r²SCAN's. A free energy adds the ideal gas and three modes for each atom that comes or goes, and no other change in the film's vibrations or edges. To see whether the glass itself had relaxed, each full shell's form was undone, with any missing O put back in the best of up to 25 holes. A form one hop away wasn't, and may include such a gain. It's the end of one of the lowest few hops, and others may end lower. A metal counts as bonded to O and to H within 2.65 and 2.45 Å for In, 2.15 and 1.95 Å for Si and 2.5 and 2.25 Å for Zn. A bond to O is broken or made if it passes that by 0.15 Å on both sides. Coordinates are in Å from the O, the vacant site, the H or the middle of two H.", "film's_making": "The film is modelled by 6 cubic and periodic cells of 145 atoms, with no surface and no hydrogen of their own. They're fully oxidised (In at +3, Si at +4, Zn at +2), so no cation dopes them, and they have no carriers. A learned potential cooled each from a melt, at 30 K/ps from 1,900 to 700 K, at no pressure. Its cations began mixed at random, and cells so small can't show whether they would separate. r²SCAN relaxed the cells to zero pressure, though a cube keeps a shear stress, mostly of 1 to 2 GPa, and aged them: it put a vacancy (neutral, and +2) or a proton at each O, or a hydride beside each metal atom, relaxed, undid that and relaxed again, and kept forms that were over 0.04 eV lower with no O–O or metal–metal bond. A wider search can still find lower ones. A sputtered or ALD film isn't made so, and its structure may differ.", "known_errors": "A random sample of defects was repeated, across some tens of amorphous oxides of In or Sn with various other cations. At the same structures, 34 r²SCAN levels differed in VASP by 0.03 eV, and 70 formation energies by 0.05 (root mean squares; 2 and 4% of the gap). From each method's conduction edge, 136 levels lay on average 0.53 eV higher in r²SCAN than in the RPA with G₀W₀'s edge, and 0.38 higher in HSE06 (20 and 14% of G₀W₀'s gap). DD-PBE0's and HISS's differed from the RPA's by 2 and 4% of it (root mean squares), though their gaps are 19 and 23% wider. None of those was a one-electron level, or that of a hydroxyl's own search. At 16 sites in ten oxides with other cations than In, Ga and Zn, about 50% more starts were added to r²SCAN's search for a hydroxyl at −1. Fourteen kept their energy within 0.05 eV. One came out 0.09 eV higher, and one 0.74 lower, which lowers its level by about a third of r²SCAN's gap. The following tests are of the same methods in amorphous In–Ga–Zn oxides. At 34 sites r²SCAN's search was repeated with twice the effort and another seed. Of their 60 forms, 49 kept their energy within 0.05 eV. Seven came out lower, by up to 0.4 eV (about 30% of r²SCAN's gap), and four higher, by up to 0.75. Forms in five compositions were relaxed again in cells eight times as large, in r²SCAN at the lower cutoff and with no new search. Some bare vacancies then gave their electrons to the band, and fell by 0.4 to 1.5 eV (30% of r²SCAN's gap or more), so the small cell can hold forms that a film wouldn't. They were all three neutral ones whose filled level lay within 0.3 eV of the conduction edge, three of 13 from there to 0.7, and seven of nine at +1 within 0.6, but none of 13 deeper forms. With electrons kept at the defect, 39 levels moved by 0.05 eV (root mean square; 4% of that gap), and 81 formation energies by 0.06, but 20 others, in which more than five atoms move over 0.5 Å, by 0.18 (15%). Those tests were made before the hydroxyl was searched at −1. With about twice the starts its energy stayed within 0.05 eV at 17 of 24 sites, fell at six, by up to 0.3 eV (about 25% of r²SCAN's gap), and rose at one, by 0.4. A site then also starts from the whole cell's other minima, which lowered about one in eight, by a median of 0.3 eV and up to 1.2. Others may be missed by as much. In cells eight times as large, 20 forms with two electrons trapped beside one H were relaxed again too. Five of the nine whose filled level lay over r²SCAN's conduction edge or within 0.3 eV of it gave them to the band, but none of 11 deeper ones. With their electrons kept, their levels moved by 0.05 eV (root mean square; 3% of r²SCAN's gap). With the hydroxyl, 13 r²SCAN levels differed in VASP by 0.02 eV (2% of the gap), and 11 lay on average 0.57 eV over the RPA's, HSE06's 0.36 over, DD-PBE0's 0.04 under and HISS's 0.06 over (19, 12, 1 and 2% of G₀W₀'s gap). The correction for images puts its whole charge at the H, which by a model of two point charges lowers its level by about 0.02 eV.", "lab_check": "Nothing that this method gives for defects in this film has been checked against measurements. Against six measured amorphous oxides with Sn or Mg, HSE06's gaps were on average 31% too narrow, and HISS's and DD-PBE0's 12 and 15% off (root mean squares). What follows is of the same method in oxides of In, Ga and Zn alone. We found no measured thermodynamic level or formation energy of this defect in an amorphous film, so those and their trends with composition are unchecked. r²SCAN and HSE06 make H a shallow donor in crystalline ZnO, In₂O₃ and β-Ga₂O₃, as H or muonium is observed to be, while DD-PBE0 and HISS put its (+1/−1) level 0.3 eV under β-Ga₂O₃'s conduction edge. In dense amorphous InGaZnO₄ each method makes the lowest H⁺ stabler than the lowest H⁻ up to the conduction edge, in all eight cells, and in HSE06 no neutral atom was stable at any of 58 sites, as measured carriers and muons imply. A hydroxyl beside two trapped electrons, which was searched after that check, is stabler than the cell's lowest H⁺ at the edge in one of them in DD-PBE0 and HISS, and in none in r²SCAN or HSE06. With no bar set, H⁻'s filled level there (at the 50 or so sites where it stood out from the valence band) was on average 27% shallower in HSE06 than a measured state that grows with H but may be OH's, and 3 to 6% deeper in HISS and DD-PBE0. Five of hydrogen's harmonic wavenumbers in crystalline ZnO and In₂O₃ were 5.3% from measured ones in r²SCAN (root mean square, with the stretches' anharmonicity taken out), which just misses our bar of 5%. HSE06's gap of amorphous InGaZnO₄ is 21% under measured ones, and DD-PBE0's and HISS's are 8 to 9% over.", "cell": {"atoms": "In30 Si10 Zn20 O85", "side_Å": 12.33, "film's_density_g/cm³": 5.81}, "site": "cell 2, site 104, an O that was chosen at random, apart from its cell's others", "cell's_gap_eV": {"r²SCAN": 1.46, "HSE06": 2.58, "DD-PBE0": 3.61, "HISS": 3.53, "HSE06, relaxed": 2.64}, "calculated_static_permittivity_in_the_correction": 13.3, "charges": [{"charge": "+1", "starting_structures": "57, of which 17 went to another place or bonding", "hydrogen_is": "a hydroxyl", "hydrogen": [{"nearest_O_Å": 1.027, "next_O_Å": 1.58, "between_those_O_Å": 2.59, "nearest_O's_metals": "Zn at 1.95 Å (4 O), Zn at 2.02 Å (4 O), In at 2.30 Å (6 O)", "Bader_charge_e": 0.63}], "from_the_chosen_site_Å": 3.11, "film's_change": {"furthest_move": "Zn by 1.05 Å", "move_over_0.5_Å": "3 Zn, 6 O and 1 In", "bonds_broken": "3 In–O and 4 Zn–O", "bonds_made": "2 In–O and 4 Zn–O"}, "atoms_within_3.5_Å_xyz": "H 0.00 0.00 0.00; O -0.22 -0.98 0.23; O 0.37 1.38 -0.67; Zn 1.24 -1.62 -0.91; Zn 0.46 -1.54 2.05; In -2.42 -0.84 0.85; O -2.16 1.23 1.11; O 2.75 -0.72 0.11; In -1.44 2.51 -0.33; O 0.98 -0.86 -2.69; O -1.29 -0.79 2.72; In 0.97 1.27 -2.71; O 2.45 1.43 1.59; In 1.88 2.86 -0.01; O -2.11 -0.48 -2.66; Si 3.07 -0.07 1.56", "H's_wavenumbers_cm⁻¹": [2577, 1279, 1089], "formation_energy_eV": {"r²SCAN": -1.04, "HSE06": -0.79, "DD-PBE0": -0.35, "HISS": -0.38, "HSE06, relaxed": -0.74}, "of_which_the_images'_correction_in_r²SCAN_eV": 0.09}, {"charge": "0", "searched_without": "any start from the hydroxyl beside trapped electrons, which with one electron may be a form too, and the lowest", "starting_structures": "2, of which 1 gave electrons to the conduction band", "hydrogen_is": "H on metal", "hydrogen": [{"nearest_O_Å": 2.106, "its_metals": "Zn at 1.82 Å (4 O), In at 2.22 Å (4 O)", "Bader_charge_e": -0.15}], "from_the_chosen_site_Å": 1.97, "film's_change": {"furthest_move": "O by 0.17 Å"}, "formation_energy_eV": {"r²SCAN": 2.25, "HSE06": 2.51, "DD-PBE0": 2.53, "HISS": 2.62, "HSE06, relaxed": 2.48}}, {"charge": "−1", "searched_as": "H⁻ on metal", "starting_structures": "45, of which 6 went to another place or bonding and 1 gave electrons to the conduction band", "hydrogen_is": "H on metal", "hydrogen": [{"nearest_O_Å": 2.42, "its_metals": "In at 2.00 Å (5 O), Zn at 2.00 Å (4 O), In at 2.17 Å (4 O)", "Bader_charge_e": -0.5}], "from_the_chosen_site_Å": 2.25, "film's_change": {"furthest_move": "In by 0.35 Å"}, "atoms_within_3.5_Å_xyz": "H 0.00 0.00 0.00; In 1.82 -0.50 0.66; Zn -0.11 -0.88 -1.79; In -1.88 1.07 0.14; O 1.86 -0.56 -1.45; O -2.04 -0.36 -1.32; O 0.44 -1.06 2.32; O 1.93 1.71 0.92; O -0.56 2.68 0.19; O -2.02 -1.45 1.20; Si -1.18 -0.76 2.39; O -1.44 0.84 2.28; Zn 0.18 2.09 2.13; O -0.55 -2.76 -1.39; In 1.43 3.04 -0.63; O 2.03 -2.75 0.66", "H's_wavenumbers_cm⁻¹": [1223, 927, 712], "highest_filled_Kohn–Sham_level_with_over_8%_on_H,_where_near_or_over_the_valence_edge_eV": {"r²SCAN": -1.29, "HSE06": -2.17, "DD-PBE0": -3.14, "HISS": -2.94, "HSE06, relaxed": -2.21}, "formation_energy_eV": {"r²SCAN": 1.13, "HSE06": 1.0, "DD-PBE0": 0.57, "HISS": 0.67, "HSE06, relaxed": 0.97}, "of_which_the_images'_correction_in_r²SCAN_eV": 0.13, "to_add_for_a_free_energy_eV": {"for its H, against 0.05 bar of H₂": {"100 °C": 0.29, "250 °C": 0.41}}}, {"charge": "−1", "searched_as": "a hydroxyl beside two trapped electrons", "starting_structures": "96, of which 35 gave electrons to the conduction band, 18 went to another place or bonding and 8 trapped their charge elsewhere in the film", "hydrogen_is": "a hydroxyl", "hydrogen": [{"nearest_O_Å": 0.968, "next_O_Å": 2.3, "between_those_O_Å": 2.69, "nearest_O's_metals": "In at 2.12 Å (6 O), In at 2.13 Å (4 O)", "Bader_charge_e": 0.57}], "trapped_electrons": {"of_the_highest_filled_level": "In with 3 O has 22% (and gains 0.68 e), In with 4 O has 18% (and gains 0.43 e)", "closest_of_those_metals": "In–In at 2.93 Å, against 3.73 in the perfect film"}, "from_the_chosen_site_Å": 3.34, "film's_change": {"furthest_move": "O by 1.49 Å", "move_over_0.5_Å": "1 O and 1 In", "bonds_broken": "1 In–O"}, "atoms_within_3.5_Å_xyz": "H 0.00 0.00 0.00; O -0.82 -0.12 0.50; O 1.61 -0.48 1.58; O 0.51 2.30 0.15; In -0.35 -1.82 1.70; In -2.28 -0.51 -0.99; O -0.66 -1.39 -2.08; O -1.31 1.38 -1.78; Zn 1.16 1.36 1.97; Si -0.91 2.45 -0.59; O 0.17 -3.18 0.12; O -2.09 2.42 0.59; In 0.23 -0.14 -3.39", "H's_wavenumbers_cm⁻¹": [3713, 918, 667], "trapped_electrons'_Kohn–Sham_level_eV": {"r²SCAN": -0.73, "HSE06": -1.36, "DD-PBE0": -2.27, "HISS": -1.89, "HSE06, relaxed": -1.47}, "formation_energy_eV": {"r²SCAN": 0.76, "HSE06": 0.58, "DD-PBE0": 0.17, "HISS": 0.38, "HSE06, relaxed": 0.55}, "of_which_the_images'_correction_in_r²SCAN_eV": 0.09, "to_add_for_a_free_energy_eV": {"for its H, against 0.05 bar of H₂": {"100 °C": 0.44}}, "relaxed_at_+1,_in_r²SCAN_at_the_lower_cutoff": {"over_the_form_given_at_+1_eV": 0.95, "film's_furthest_atom_from_its_first_place_Å": 0.27}}], "level_(+1/−1)_from_the_conduction_edge_eV": {"r²SCAN": 0.9, "HSE06": 0.69, "DD-PBE0": 0.26, "HISS": 0.38, "HSE06, relaxed": 0.64}, "that_level_with_each_form_at_−1_eV": {"searched as H⁻ on metal": {"r²SCAN": 1.08, "HSE06": 0.9, "DD-PBE0": 0.46, "HISS": 0.53, "HSE06, relaxed": 0.86}, "searched as a hydroxyl beside two trapped electrons": {"r²SCAN": 0.9, "HSE06": 0.69, "DD-PBE0": 0.26, "HISS": 0.38, "HSE06, relaxed": 0.64}}, "stable_charge_at_the_conduction_edge,_before_any_hop": {"r²SCAN": "+1", "HSE06": "+1", "DD-PBE0": "+1", "HISS": "+1", "HSE06, relaxed": "+1"}, "those_methods_agree_on_it": true, "notes": ["At charge +1, the film doesn't go back once the defect is undone, but in r²SCAN stays 0.17 eV over where it began."], "note_on_the_runs": "A run of rough relaxations has up to four, with the time of all and the steps of the longest.", "run_times": ["rough r²SCAN relaxations of a search, in our DFT code, 59 runs (145 to 146 atoms): 75 to 2,172 s each on 4 vCPUs (AMD EPYC, Intel Xeon).", "relaxations with a learned potential, and not DFT, 2 runs (146 atoms): 6 to 7 s each on one shared H100.", "r²SCAN relaxation and single point, in our DFT code, 6 runs (145 to 146 atoms): 225 to 379 s each on 8 vCPUs (AMD EPYC, Intel Xeon).", "single points in HSE06, DD-PBE0, HISS, with the search for lower states, in our DFT code, 5 runs (145 to 146 atoms): 38 to 88 s each on one H100.", "HSE06 relaxation and single point, in our DFT code, 5 runs (145 to 146 atoms): 20 to 40 s each on one H100.", "r²SCAN force constants by finite differences, in our DFT code, 3 runs (146 atoms): 220 to 323 s each on 8 vCPUs (AMD EPYC, Intel Xeon).", "the molecule H₂ in each method, in our DFT code (2 atoms): 59 s on one H200.", "single points in r²SCAN, HSE06, DD-PBE0, HISS, with the search for lower states, in our DFT code (145 atoms): 122 s on one H100.", "single points in HSE06, with the search for lower states, in our DFT code (145 atoms): 33 s on one H100."]}